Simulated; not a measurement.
{"material": "amorphous SiO₂/largely crystalline HfO₂ with an oxide layer of 50% Al and 50% Ho, at 10.9×10¹⁴ cations/cm²", "family": "thinner and thicker dipole layers between amorphous silica and largely crystalline hafnia", "design": {"dopant": "Al", "codopant": "Ho", "share": 50, "cations": 12}, "added_cations_1e14_per_cm2": {"Al": 5.44, "Ho": 5.44}, "method": "Learned potentials made this structure. NEP89 quenched the two films, and PET-MAD relaxed them, and then, with every mass set to 25 u, melted the middle of the stack at 5000 K, held it at 3200 K for 4.5 ps, cooled it to 1400 K in 9 ps and then to 100 K, and relaxed it. r²SCAN in our DFT code at 500 eV (PAW, Γ point, dipole correction) then relaxed it for up to 12 steps, towards 0.12 eV/Å. Atoms tagged 0 stayed where the potentials put them, and those tagged 2 moved as one body. The undoped stacks' and crystalline oxides' values were calculated beforehand in our DFT code, with the same PAW files. A threshold shift is the vacuum step of a blank, which is the same stack with a layer of HfO₂, less this stack's. The learned potential is poor for open 4f shells, so it melted Y in place of Ho, and only the DFT relaxation tells the two apart. There Ho is trivalent, with its 4f electrons held in the core, so their levels are left out of the gap. The blank's layer has as many cations as this one. What HSE06 adds to the blank is taken from a blank with eight. No cell was tested for whether bonds still join the silica to the hafnia.", "check_against_measurements": "At this dose the method failed its check. With La, Al and Y, mean shifts from the blank were 0.37 V off, where predicting no shift gives 0.29, though the three came out in the measured order. From the stack with no layer, which wasn't the check's zero, they were 0.20 V off. The measured values were interpolated or scaled from other doses, and the other elements and quantities are unchecked at this one. Measured with Al alone, in other stacks: +40 mV for each 10¹⁴/cm² (Suarez-Segovia et al., IEEE Electron Device Letters), and +0.12 V for 0.56 nm of its oxide (Zheng et al., IEEE Transactions on Electron Devices, 2022). No measured shift was compared for Ho.", "limits": "There is no silicon channel, gate metal or fixed charge, and the layer was put at the interface by hand. The potentials have no explicit long-range electrostatics. PET-MAD's energies favour large dipoles more than r²SCAN's do, so it probably exaggerates differences between layers. The slab's free faces can set its gap. The melt's height is fixed by an assumed volume for each oxide, which the added thickness mostly repeats.", "note": "This is one small glass. Its step scatters from glass to glass by 0.6 to 1.2 V, depending on the layer, so only the mean of many is a prediction. A state's shares are as our DFT code divides it among the atoms, and another division would give other shares.", "caution": "Some of these results are doubtful; see the notes after them.", "zero_of_the_shifts": "The blank only adds HfO₂ to HfO₂, which should shift nothing, yet its vacuum step lies 0.41 ± 0.05 V from that of the stack with no layer, for an unknown cause. So the zero of these shifts is unsure by about that much, and those from the blank were mostly more negative than the measured ones. This layer's mean shift is negative from the blank and positive from the stack with no layer, so the calculation doesn't show which way it moves a threshold.", "threshold_shift_of_all_cells_V": {"mean": -0.282, "standard_error": 0.087, "cells": 128, "mean_from_the_stack_with_no_layer": 0.128}, "r2SCAN": {"vacuum_step_hafnia_less_silica_eV": -1.178, "slab_gap_eV": 3.783, "highest_filled_state_shares": {"Si": 0.01, "O": 0.94, "Hf": 0.0, "Ho": 0.05, "Al": 0.0}, "lowest_empty_state_shares": {"Si": 0.0, "O": 0.4, "Hf": 0.6, "Ho": 0.0, "Al": 0.0}, "threshold_shift_V": -0.251, "largest_force_left_eV_per_angstrom": 0.101, "dopants": {"Al": {"effective_coordination_number": 4.54, "oxygen_bond_angstrom": 1.823, "share_of_its_oxygens_on_Si": 0.28, "share_of_its_oxygens_on_Hf": 0.6}, "Ho": {"effective_coordination_number": 5.0, "oxygen_bond_angstrom": 2.204, "share_of_its_oxygens_on_Si": 0.5, "share_of_its_oxygens_on_Hf": 0.35}}, "Si_O_Si_bridges": 41, "oxygens_on_one_Si": 14, "O_O_bonds": 0}, "structure_from_the_learned_potentials": {"cell_angstrom": [10.5, 10.5, 30.0], "elements": "Si Si O O O Si O Si Si O O Si O O Si O O O O O O Si O O Si Si Si Si O O O Si O O O O Si O Si O O O O O Si O O O Si O O Si O Si O O Si O O O Si O Si O O O O O Si O Si O O O O Hf O Hf O Hf O O Hf O Hf Hf O O Hf O O O Hf O Hf O Hf O O O Hf O Hf O Hf Hf O Hf O O O O O O O O O O O O Hf O O O O Hf Hf O O Hf O O O Hf Hf Hf O Hf O O Hf O O O O O O Ho Ho O O Ho O Ho Al Al Al Al O O O Al O Ho O O O Al O O O Ho O O", "tags": "011011000100011110110110101111011001110111111100100100111010000011000100212111112222122221121212211111221112212111212121221212121222212221112211111111111111111111111111111111", "positions_angstrom": [[5.265, 9.789, 6.294], [7.51, 5.845, 9.38], [9.538, 5.794, 13.464], [4.364, 3.748, 6.699], [8.788, 5.509, 10.474], [9.807, 6.861, 14.754], [2.082, 4.79, 7.349], [4.171, 7.804, 8.307], [0.012, 1.104, 7.021], [1.694, 9.913, 13.983], [4.382, 6.175, 8.027], [0.307, 8.926, 6.029], [2.952, 1.602, 7.504], [0.772, 4.033, 14.183], [0.932, 8.913, 12.936], [7.009, 1.077, 12.71], [3.513, 2.662, 11.363], [5.263, 8.869, 7.671], [0.327, 4.388, 11.567], [0.046, 9.654, 11.795], [6.665, 4.502, 8.82], [2.454, 6.997, 10.838], [1.79, 2.934, 9.223], [0.81, 10.486, 6.132], [2.444, 9.439, 15.38], [8.231, 9.89, 6.266], [1.413, 3.036, 15.323], [9.083, 9.205, 11.141], [2.734, 2.45, 14.651], [3.622, 0.209, 15.558], [0.596, 0.721, 8.519], [6.925, 0.806, 11.141], [8.951, 3.29, 13.152], [3.448, 6.298, 5.658], [4.139, 8.991, 5.368], [8.095, 10.37, 10.566], [3.855, 1.102, 11.266], [7.272, 2.28, 10.409], [2.056, 1.378, 8.837], [2.054, 7.93, 12.168], [9.402, 8.298, 9.825], [5.636, 4.016, 11.016], [6.589, 6.74, 10.307], [5.243, 2.168, 14.694], [10.403, 5.246, 10.246], [5.332, 0.55, 10.779], [1.498, 8.148, 5.238], [10.365, 4.466, 8.826], [10.163, 4.343, 13.033], [6.758, 9.815, 5.608], [2.825, 8.132, 7.449], [6.191, 3.254, 9.678], [8.307, 6.558, 8.119], [2.994, 7.885, 5.841], [3.508, 7.785, 9.849], [2.809, 0.596, 10.077], [3.886, 1.351, 14.346], [8.932, 0.849, 6.658], [0.05, 8.068, 13.986], [9.318, 9.075, 5.34], [3.603, 5.219, 6.919], [0.397, 2.699, 6.91], [4.455, 2.186, 7.305], [5.073, 0.924, 6.468], [3.803, 0.669, 12.874], [1.055, 6.432, 10.168], [5.297, 2.321, 8.704], [10.45, 8.149, 7.448], [1.056, 3.74, 8.019], [3.198, 5.741, 11.581], [9.045, 8.014, 8.277], [8.076, 9.159, 7.699], [2.028, 5.62, 24.702], [8.275, 1.132, 16.258], [9.024, 5.62, 24.699], [8.979, 8.535, 19.379], [0.656, 4.956, 18.826], [3.748, 5.823, 20.575], [0.236, 7.502, 19.111], [7.139, 0.577, 20.724], [9.017, 2.811, 24.758], [2.023, 0.37, 24.708], [0.275, 1.662, 24.336], [0.279, 0.408, 22.752], [7.062, 0.245, 17.506], [9.03, 9.499, 23.239], [9.029, 0.371, 24.71], [0.274, 3.134, 22.95], [3.776, 6.91, 24.334], [2.047, 1.818, 20.634], [8.974, 6.979, 20.869], [5.525, 8.06, 24.761], [7.27, 5.864, 20.566], [5.521, 0.37, 24.695], [1.962, 8.526, 19.462], [7.284, 0.403, 22.752], [2.027, 4.248, 23.231], [7.55, 1.806, 18.988], [2.066, 4.478, 20.957], [2.073, 9.742, 21.111], [5.784, 3.158, 18.955], [5.421, 9.882, 21.213], [9.021, 4.245, 23.232], [7.262, 5.656, 22.752], [0.282, 5.937, 20.599], [3.756, 0.553, 20.688], [0.282, 1.929, 15.604], [5.519, 4.25, 23.235], [2.028, 2.812, 24.759], [9.212, 4.434, 20.995], [2.026, 8.062, 24.76], [2.021, 7.061, 20.91], [3.697, 9.849, 18.991], [4.724, 4.352, 13.384], [7.28, 8.38, 22.949], [8.903, 1.794, 21.057], [5.521, 5.618, 24.713], [8.972, 9.776, 21.044], [3.764, 0.401, 22.747], [8.802, 9.508, 17.597], [5.527, 9.491, 23.231], [5.518, 2.81, 24.759], [10.434, 2.341, 19.086], [3.777, 8.376, 22.942], [7.525, 7.112, 18.769], [3.771, 1.661, 24.328], [1.901, 3.207, 19.059], [3.773, 3.124, 22.934], [5.491, 4.511, 20.966], [7.275, 6.909, 24.336], [0.279, 8.38, 22.939], [0.28, 5.657, 22.747], [7.268, 3.13, 22.94], [0.201, 0.848, 20.713], [0.279, 6.914, 24.33], [2.027, 9.498, 23.233], [3.78, 5.653, 22.75], [5.401, 8.155, 18.697], [1.539, 3.862, 16.737], [5.413, 6.712, 17.339], [7.271, 1.664, 24.33], [9.031, 8.06, 24.762], [5.394, 1.53, 17.721], [3.866, 5.084, 15.676], [7.48, 4.292, 19.211], [8.319, 7.091, 15.295], [1.645, 9.662, 16.768], [7.226, 6.762, 12.444], [6.708, 3.129, 12.859], [8.326, 8.46, 12.305], [5.347, 1.812, 20.463], [8.739, 2.945, 15.383], [9.141, 4.429, 16.883], [3.684, 6.512, 13.898], [0.261, 5.079, 17.097], [8.85, 3.079, 19.781], [5.172, 3.94, 15.159], [3.994, 0.444, 17.466], [6.989, 9.634, 19.308], [0.359, 10.05, 19.213], [2.792, 1.711, 18.063], [4.056, 4.227, 11.771], [5.534, 7.004, 20.48], [7.397, 5.831, 16.775], [0.308, 6.342, 15.91], [5.444, 9.575, 17.175], [5.494, 7.21, 13.404], [4.326, 5.341, 17.324], [3.092, 8.024, 15.264], [5.683, 4.115, 17.103], [6.943, 4.247, 14.851], [10.422, 0.419, 17.184], [3.492, 7.226, 18.913], [3.774, 4.479, 18.846]]}, "structure_after_r2SCAN": {"cell_angstrom": [10.5, 10.5, 30.0], "elements": "Si Si O O O Si O Si Si O O Si O O Si O O O O O O Si O O Si Si Si Si O O O Si O O O O Si O Si O O O O O Si O O O Si O O Si O Si O O Si O O O Si O Si O O O O O Si O Si O O O O Hf O Hf O Hf O O Hf O Hf Hf O O Hf O O O Hf O Hf O Hf O O O Hf O Hf O Hf Hf O Hf O O O O O O O O O O O O Hf O O O O Hf Hf O O Hf O O O Hf Hf Hf O Hf O O Hf O O O O O O Ho Ho O O Ho O Ho Al Al Al Al O O O Al O Ho O O O Al O O O Ho O O", "tags": "011011000100011110110110101111011001110111111100100100111010000011000100212111112222122221121212211111221112212111212121221212121222212221112211111111111111111111111111111111", "positions_angstrom": [[5.265, 9.789, 6.294], [7.475, 5.864, 9.353], [9.424, 5.796, 13.205], [4.364, 3.748, 6.699], [8.738, 5.524, 10.439], [9.64, 6.698, 14.609], [2.082, 4.79, 7.349], [4.171, 7.804, 8.307], [0.012, 1.104, 7.021], [1.452, 9.838, 13.916], [4.382, 6.175, 8.027], [0.307, 8.926, 6.029], [2.952, 1.602, 7.504], [0.219, 3.73, 14.057], [0.756, 8.815, 12.874], [6.901, 1.065, 12.756], [3.695, 2.471, 11.396], [5.263, 8.869, 7.671], [0.263, 4.344, 11.477], [-0.082, 9.617, 11.761], [6.665, 4.502, 8.82], [2.349, 7.009, 10.765], [1.81, 2.939, 9.233], [0.81, 10.486, 6.132], [2.172, 9.28, 15.275], [8.231, 9.89, 6.266], [1.047, 2.683, 15.008], [8.957, 9.227, 11.109], [2.328, 2.231, 14.178], [3.227, 0.137, 15.447], [0.596, 0.721, 8.519], [6.87, 0.784, 11.187], [8.505, 3.416, 12.77], [3.448, 6.298, 5.658], [4.139, 8.991, 5.368], [8.103, 10.488, 10.539], [3.861, 0.89, 11.209], [7.047, 2.328, 10.541], [2.056, 1.378, 8.837], [1.927, 7.892, 12.115], [9.323, 8.3, 9.83], [5.429, 4.185, 10.903], [6.55, 6.79, 10.238], [4.835, 2.06, 14.506], [10.343, 5.273, 10.205], [5.338, 0.35, 10.752], [1.498, 8.148, 5.238], [10.365, 4.466, 8.826], [9.846, 4.284, 12.8], [6.758, 9.815, 5.608], [2.825, 8.132, 7.449], [6.085, 3.318, 9.689], [8.307, 6.558, 8.119], [2.994, 7.885, 5.841], [3.462, 7.79, 9.837], [2.796, 0.519, 10.013], [3.552, 1.169, 14.144], [8.932, 0.849, 6.658], [-0.129, 7.974, 13.928], [9.318, 9.075, 5.34], [3.603, 5.219, 6.919], [0.397, 2.699, 6.91], [4.455, 2.186, 7.305], [5.073, 0.924, 6.468], [3.629, 0.34, 12.747], [0.944, 6.487, 10.093], [5.297, 2.321, 8.704], [10.45, 8.149, 7.448], [1.056, 3.74, 8.019], [3.01, 5.694, 11.466], [9.045, 8.014, 8.277], [8.076, 9.159, 7.699], [1.629, 5.328, 24.257], [8.025, 0.923, 15.918], [8.624, 5.328, 24.254], [8.622, 8.271, 18.977], [0.311, 4.627, 18.477], [3.381, 5.548, 20.154], [-0.156, 7.194, 18.656], [6.706, 0.325, 20.303], [8.617, 2.519, 24.313], [1.623, 0.078, 24.263], [-0.125, 1.37, 23.891], [-0.121, 0.116, 22.308], [6.767, 0.034, 17.095], [8.631, 9.207, 22.794], [8.629, 0.079, 24.265], [-0.126, 2.842, 22.505], [3.376, 6.618, 23.89], [1.564, 1.552, 20.415], [8.61, 6.72, 20.477], [5.126, 7.768, 24.317], [6.912, 5.592, 20.137], [5.122, 0.078, 24.25], [1.584, 8.251, 18.891], [6.884, 0.111, 22.307], [1.627, 3.956, 22.786], [7.214, 1.556, 18.599], [1.666, 4.191, 20.589], [1.719, 9.418, 20.605], [5.365, 2.944, 18.574], [5.021, 9.61, 20.768], [8.622, 3.953, 22.788], [6.862, 5.364, 22.307], [-0.098, 5.688, 20.177], [3.315, 0.286, 20.202], [-0.018, 1.513, 15.227], [5.119, 3.958, 22.79], [1.629, 2.52, 24.314], [8.808, 4.169, 20.537], [1.626, 7.77, 24.315], [1.694, 6.779, 20.358], [3.442, 9.423, 18.574], [4.394, 4.295, 13.28], [6.881, 8.088, 22.505], [8.505, 1.547, 20.668], [5.122, 5.326, 24.268], [8.588, 9.508, 20.63], [3.364, 0.109, 22.302], [8.448, 9.228, 17.177], [5.127, 9.199, 22.786], [5.119, 2.518, 24.314], [10.076, 2.009, 18.666], [3.377, 8.084, 22.497], [7.169, 6.848, 18.401], [3.371, 1.369, 23.883], [1.56, 2.923, 18.856], [3.373, 2.832, 22.489], [5.146, 4.226, 20.539], [6.876, 6.617, 23.891], [-0.121, 8.088, 22.495], [-0.119, 5.365, 22.302], [6.869, 2.838, 22.495], [-0.245, 0.557, 20.315], [-0.121, 6.622, 23.885], [1.628, 9.206, 22.788], [3.38, 5.361, 22.306], [5.118, 7.908, 18.237], [1.239, 3.404, 16.462], [5.178, 6.548, 16.832], [6.872, 1.372, 23.886], [8.631, 7.768, 24.317], [5.137, 1.344, 17.284], [3.396, 4.979, 15.456], [7.11, 4.055, 18.737], [8.131, 6.819, 15.112], [1.324, 9.349, 16.652], [7.166, 6.731, 12.371], [6.278, 3.096, 12.745], [8.11, 8.53, 12.24], [4.972, 1.525, 20.048], [8.496, 2.661, 14.928], [8.884, 4.084, 16.467], [3.553, 6.438, 13.75], [-0.005, 4.702, 16.748], [8.467, 2.787, 19.342], [4.757, 3.819, 15.041], [3.815, 0.183, 17.217], [6.637, 9.382, 18.876], [-0.056, 9.724, 18.829], [2.734, 1.336, 18.198], [3.834, 4.173, 11.645], [5.116, 6.715, 20.005], [7.09, 5.468, 16.467], [0.152, 6.073, 15.695], [5.155, 9.376, 16.745], [5.428, 6.992, 13.35], [3.828, 5.398, 17.094], [2.921, 7.933, 15.098], [5.201, 4.002, 16.835], [6.612, 4.015, 14.715], [10.015, 0.148, 16.856], [3.125, 6.761, 18.252], [3.365, 4.186, 18.534]]}, "notes_on_the_results": {"known_limit": "Where our DFT code holds a lanthanide's 4f shell in the core, it uses pslibrary's PAW files with an added f projector. That projector was set by agreement with VASP, so a repeat in VASP isn't wholly independent. "}, "run_times": ["melt and quench of 2 cells with the learned potential PET-MAD, 64 runs (174 atoms): 2,247 to 5,195 s each on 4 vCPUs (AMD EPYC, Intel Xeon).", "r²SCAN relaxation in our DFT code, 128 runs (174 atoms): 154 to 872 s each on 16 vCPUs (AMD EPYC, Intel Xeon).", "HSE06 single point in our DFT code, 4 runs (174 atoms): 819 to 1,365 s each on 16 vCPUs (AMD EPYC, Intel Xeon)."]}